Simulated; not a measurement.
{"formula": "Ni2Au2Zn3", "space_group": "C2/m", "property": "Bader charges", "method": {"name": "r²SCAN, with Bader's analysis of the density", "program": "our DFT code", "known_error": "In our tests on over 100 crystals, our DFT code's and VASP's mean charges of an element differed by 0.01 e in the median, and by about 0.3 e at most, in perchlorates, where our DFT code's match a calculation with all the electrons."}, "notes": ["Sites are numbered by element in the order of the structure's list, and are given only where an element's atoms differ by 0.05 e or more.", "A Bader charge is not an oxidation state: in a salt it's usually smaller, and in an alloy it also counts how the atoms share the space.", "Our own script averages the atoms' charges, and gives any maximum of the density on a bond between two like atoms of a non-metal or metalloid to those atoms.", "Electrons between the atoms, as in an electride, count as an atom's unless the density has a maximum there.", "The values leave out spin–orbit coupling."], "structure": {"cell": {"a": 8.222, "b": 3.832, "c": 6.195, "beta": 99.85}, "sites": [["Ni", "4i", 0.1303, 0, 0.4177], ["Au", "4i", 0.2872, 0, 0.8374], ["Zn", "2a", 0, 0, 0], ["Zn", "4i", 0.421, 0, 0.3138]], "relaxed_in": "r²SCAN", "starting_structure": "a calculated one from the Alexandria database"}, "values": {"mean_charges_e": {"Ni": -0.03, "Au": -0.64, "Zn": 0.44}, "charges_of_unlike_sites_e": {"Zn1": 0.52, "Zn2": 0.41}, "mean_basin_volumes_Å3": {"Ni": 12.0, "Au": 19.0, "Zn": 11.4}}, "ground_state": {"method": "r²SCAN", "program": "our DFT code", "energy_above_hull_meV_per_atom": 68, "magnetic_order": "none"}, "run_times": {"this_property": ["Our DFT code, r²SCAN single point with Bader charges (7 atoms, 960 k-points): 14 s on 16 vCPUs (AMD EPYC)."]}}